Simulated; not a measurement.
{"formula": "MnAl2Se3S", "space_group": "P1", "property": "surface energy and band edges", "of": {"face": "(0 0 1)", "terminations": ["half a plane of Al, with 2 Se at 1.28 Å beneath it as cut", "half a plane of Al, with SeS at 1.24 Å beneath it as cut"]}, "method": {"name": "r²SCAN on a slab, with HSE06 for the band edges that are marked so", "program": "dft", "known_error": "Magnets with a gap are untested, and on ten faces of other crystals ionisation energies were on average 0.8 eV too low in r²SCAN and 0.4 eV off in HSE06, and up to 1.7 and 1.1 too low."}, "notes": ["The slab was started in the crystal's magnetic order, and no other was tried at the face.", "The band edges are the crystal's own, and leave out the face's states in the gap, which either side may hold.", "The moments are sizes, for each element's outermost atoms, however deep those lie. Each is within a sphere whose radius is about 0.4 of its atom's shortest bond, so a change in that bond at the face changes the value by that alone.", "The cut leaves half of one plane on each side, and a face that ends in a whole plane can have very different values.", "The cut breaks 4.7 Al–Se (2.39 to 2.40 Å) and 1.6 Al–S (2.27 Å) bonds per nm², for the two new faces together.", "The slab's two sides differ, so its energy and stress are their means, and any pair of numbers is in the order of the terminations.", "The slab's atoms weren't shaken in DFT, so any distortion that orders the orbitals at the face may have been missed. In our tests with a U on six faces whose ions have a choice of orbitals, shaking lowered two surface energies, by 12 and 23%.", "The slab is bare and stoichiometric. A learned potential (PET-OMat) chose its cut and starting positions, from which r²SCAN relaxed it, with its middle held. A reconstruction may have been missed.", "The remaining notes are on the crystal's structure and ground state.", "r²SCAN can choose the wrong magnetic order, or give one to a crystal that really has none."], "caution": "Some of these results are doubtful; see the notes after them.", "values": {"mean_surface_energy_J_per_m2": 0.77, "ionisation_energy_eV": [7.35, 7.34], "electron_affinity_eV": [4.69, 4.68], "ionisation_energy_hse06_eV": [7.84, 7.83], "electron_affinity_hse06_eV": [4.35, 4.34], "filled_surface_states_above_valence_top_eV": 1.63, "empty_surface_states_below_conduction_bottom_eV": 0.25, "mean_tensile_surface_stress_averaged_over_directions_N_per_m": -0.2, "outer_atoms_move_out_from_slab_middle_A": [{"Al": -2.71}, {"Al": -2.52}], "moment_within_spheres_of_topmost_atoms_μB": [{"Mn": 4.2}, {"Mn": 4.15}], "their_moment_within_spheres_in_the_crystal_μB": [{"Mn": 4.24}, {"Mn": 4.24}]}, "structure": {"cell": {"a": 5.628, "b": 5.679, "c": 6.631, "alpha": 115.28, "beta": 114.29, "gamma": 90.54}, "sites": [["Mn", "1a", 0, 0, 0], ["Al", "1a", 0.2418, 0.7312, 0.4868], ["Al", "1a", 0.4846, 0.4861, 0.9951], ["Se", "1a", 0.1123, 0.5899, 0.7261], ["Se", "1a", 0.6003, 0.1188, 0.7272], ["Se", "1a", 0.8598, 0.8613, 0.2601], ["S", "1a", 0.3692, 0.389, 0.2463]], "relaxed_in": "r²SCAN", "starting_structure": "a calculated one from the Open Quantum Materials Database", "slab": {"atoms": 84, "thickness_A": 16.0, "surface_cell": {"a": 11.26, "b": 11.36, "gamma": 90.5}}}, "ground_state": {"method": "r²SCAN", "program": "dft", "energy_above_hull_meV_per_atom": 3, "magnetic_order": "antiferromagnetic"}, "notes_on_the_results": {"notes": ["Relaxing forms new Al–S bonds of 2.37 Å in place of severed ones.", "It moves Al atoms by up to 2.7 Å, so the values are of a face that has rearranged, and may no longer end as it was cut.", "The slab has a gap of at most 0.8 eV. That may be because its faces have states of their own or charge passes between them, but also because its d or f electrons have filled other orbitals than in the crystal, so all its values are doubtful.", "The remaining notes are on the crystal's structure and ground state.", "Without a U, the gap in r²SCAN of a compound with moments on an open d shell can be several times too narrow."]}, "run_times": {"this_property": ["The learned potential PET-OMat, first guess at the structure, which DFT may not use (14 atoms): 10 s on 4 vCPUs (AMD EPYC).", "The learned potential PET-OMat, screening and relaxations of candidate slabs, 6 runs (at most 96 atoms): from 65 s (1 face) to 3.5 min (13 faces) on 16 vCPUs, summing to 12 min.", "r²SCAN single point, 34 runs (spin-polarised): from 7 s (14 atoms, 40 k-points) to 8.9 min (70 atoms, 45 k-points, cell with vacuum) on 16 vCPUs, summing to 85 min.", "r²SCAN relaxation in a fixed cell, 2 runs (4 k-points, spin-polarised, cell with vacuum): 77 s (56 atoms, 6 steps) and 3.7 min (84 atoms, 7 steps) on 16 vCPUs.", "r²SCAN single point with band energies (84 atoms, 9 k-points, bands at 14 k-points, spin-polarised, cell with vacuum): 6.3 min on 16 vCPUs (AMD EPYC).", "r²SCAN single point with band energies (14 atoms, 24 k-points, bands at 1 k-point, spin-polarised): 17 s on 4 vCPUs (AMD EPYC).", "HSE06 single point with band energies (14 atoms, 24 k-points, bands at 5 k-points, spin-polarised): 54 s on 16 vCPUs (AMD EPYC).", "HSE06 single point (56 atoms, 4 k-points, spin-polarised, cell with vacuum): 5.5 min on 16 vCPUs (AMD EPYC).", "Together these used 31 vCPU-hours.", "These runs were for 10 cuts of its faces together."]}}